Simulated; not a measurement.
{"formula": "CaPtGa", "space_group": "Pnma", "property": "relaxed structure and formation energy", "method": {"name": "r²SCAN", "program": "our DFT code", "known_error": "On alloys and other crystals with few anions or none in our tests, it missed measured formation enthalpies by 0.05 eV per atom and volumes by 1.5% on average."}, "notes": ["A learned potential took the relaxation's first steps, and DFT finished it. No distortion of lower symmetry was looked for, except any that an order of spins or orbitals brings, so the crystal may be unstable against one.", "The values with spin–orbit coupling rest on a further run, with no atom moved. All the others leave it out. In our tests on six compounds, our DFT code and VASP differed by 0.01 eV per atom on average in the coupling's effect on the formation energy.", "The hull is built from a list of measured and predicted phases of these elements, in the same method. Most of those were relaxed by a learned potential and then loosely by DFT, which in a few left the potential's cell as it was.", "In our tests the cohesive energies of 22 transition metals missed by 0.4 eV per atom on average, and a compound carries its elements' errors in proportion.", "The states at the Fermi level are averaged over about 0.1 eV.", "The formation energy is relative to fcc Ca, fcc Pt and α-Ga.", "Our list of phases has no other structure of this formula, so none was compared."], "values": {"formation_energy_eV_per_atom": -0.989, "energy_above_hull_meV_per_atom": 0, "cohesive_energy_eV_per_atom": 4.52, "band_gap_eV": 0.0, "states_at_fermi_level_per_eV_per_atom": 0.55, "unenhanced_sommerfeld_coefficient_mJ_per_K2_per_mol_of_atoms": 1.29, "density_g_per_cm3": 8.52, "volume_Å3_per_atom": 19.8, "magnetic_order": "none", "formation_energy_with_spin_orbit_eV_per_atom": -0.968, "band_gap_with_spin_orbit_eV": 0.0, "states_at_fermi_level_with_spin_orbit_per_eV_per_atom": 0.53, "dimensions_of_bonding": 3, "is_polar": false, "nearest_neighbours_Å": {"Pt–Ga": 2.59, "Ca–Pt": 2.98}, "neighbours": {"Ca": "6 Pt at 2.98 to 3.53 Å, 6 Ga at 3.11 to 3.30 Å and 4 Ca (2 at 3.60 and 2 at 3.67 Å)", "Pt": "4 Ga (1 at 2.59, 2 at 2.62 and 1 at 2.63 Å) and 5 Ca (1 at 2.98, 2 at 3.04 and 2 at 3.17 Å)", "Ga": "4 Pt (1 at 2.59, 2 at 2.62 and 1 at 2.63 Å) and 6 Ca at 3.11 to 3.30 Å"}, "shortest_distances_of_other_pairs_Å": {"Ga–Ga": 3.4, "Pt–Pt": 4.0}, "lowest_mixture_of_other_formulas": [{"formula": "Ca2Pt2Ga", "space_group": "C2/c", "share_of_atoms": 0.556, "formation_energy_eV_per_atom": -1.052, "structure_is_from": "the Materials Project"}, {"formula": "CaPtGa2", "space_group": "Cmcm", "share_of_atoms": 0.444, "formation_energy_eV_per_atom": -0.853, "structure_is_by_analogy": true}], "energy_above_that_mixture_meV_per_atom": -25}, "measured": ["Measured at an unlisted temperature: a = 7.184 Å, b = 4.429 Å and c = 7.595 Å (Dascoulidou-Gritner and Schuster, Zeitschrift für anorganische und allgemeine Chemie 620, 1151, 1994; COD 1527281). The relaxed volume is 1.7% smaller. In the measured cell, the relaxed fractional coordinates put every atom within 0.07 Å of its measured place.", "Measured: volume 20.14 Å³/atom (diffraction)."], "structure": {"cell": {"a": 7.094, "b": 4.423, "c": 7.571}, "sites": [["Ca", "4c", 0.0133, 0.25, 0.1872], ["Pt", "4c", 0.294, 0.25, 0.8945], ["Ga", "4c", 0.163, 0.25, 0.575]], "relaxed_in": "r²SCAN", "before_relaxation": {"source": "a measured one from the Crystallography Open Database", "space_group": "Pnma", "cell": {"a": 7.184, "b": 4.429, "c": 7.595}, "sites": [["Ca", "4c", 0.0088, 0.25, 0.1911], ["Pt", "4c", 0.2983, 0.25, 0.9014], ["Ga", "4c", 0.1704, 0.25, 0.5788]]}}, "notes_on_the_results": {"notes": ["The relaxed crystal is itself among the listed phases, one from the Materials Project, and the Materials Project or the COD lists a sample in its space group.", "No lower state came from starting with parallel or opposed spins."]}, "run_times": {"relaxation_and_ground_state": ["Our DFT code, r²SCAN single point, 8 runs (12 atoms): from 9 s (144 k-points, light settings) to 73 s (144 k-points, spin-polarised, light settings) on 4 vCPUs (AMD EPYC), summing to 5.2 min.", "Our DFT code, r²SCAN single point, 4 runs: from 8 s (12 atoms, 400 k-points) to 71 s (24 atoms, 72 k-points, spin-polarised, light settings) on 16 vCPUs, summing to 2.2 min.", "Our DFT code, r²SCAN relaxation (12 atoms, 160 k-points, 7 steps): 63 s on 16 vCPUs (Intel Xeon).", "Our DFT code, r²SCAN single point with band energies (12 atoms, 180 k-points, bands at 198 k-points): 16 s on 16 vCPUs (AMD EPYC).", "Our DFT code, r²SCAN single point with density of states (12 atoms, 108 k-points, 864-point k-mesh for the density of states): 15 s on 16 vCPUs (AMD EPYC).", "Our DFT code, r²SCAN+SOC single point with density of states (12 atoms, 108 k-points, 864-point k-mesh for the density of states): 2.2 min on 16 vCPUs (AMD EPYC).", "Together these used 1.9 vCPU-hours."]}}